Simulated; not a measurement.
{"formula": "La5Si3", "space_group": "I4/mcm", "property": "relaxed structure and ground state", "method": {"name": "RPBE", "program": "dft", "in_general": "The crystal is relaxed with density functional theory in a plane-wave PAW code, using RPBE, a GGA functional, with spin. DFT starts from a learned potential's guess (PET-MAD or PET-OMat) where that lies near the starting structure, and from the starting structure too where the guess goes far. A few collinear magnetic orders are tried wherever a moment survives, and the relaxation keeps the starting symmetry unless such an order lowers it. All this is at 0 K, for perfectly ordered crystals, without zero-point energy, spin–orbit coupling, a Hubbard U or long-range dispersion forces."}, "structure": {"cell": {"a": 8.071, "c": 14.159}, "sites": [["La", "4c", 0, 0, 0], ["La", "16l", 0.1784, 0.6784, 0.146], ["Si", "4a", 0, 0, 0.25], ["Si", "8h", 0.3865, 0.8865, 0]], "relaxed_in": "RPBE", "starting_structure": "a measured one from the Crystallography Open Database", "before_relaxation": {"space_group": "I4/mcm", "cell": {"a": 7.976, "c": 14.107}, "sites": [["La", "4c", 0, 0, 0], ["La", "16l", 0.1769, 0.6769, 0.1466], ["Si", "4a", 0, 0, 0.25], ["Si", "8h", 0.3865, 0.8865, 0]]}}, "values": {"volume_Å3_per_atom": 28.82, "density_g_per_cm3": 5.61, "formation_energy_eV_per_atom": -0.59, "band_gap_eV": 0.0, "magnetic_order": "ferromagnetic", "net_spin_moment_μB_per_formula_unit": 0.53, "largest_atomic_spin_moment_μB": 0.16}, "measured": ["Measured at an unlisted temperature: a = 7.976 Å and c = 14.107 Å (Gout et al., Journal of Alloys and Compounds 338, 153, 2002; COD 1531377). The relaxed volume is 2.8% larger. In the measured cell, the relaxed fractional coordinates put every atom within 0.02 Å of its measured place."], "notes_on_the_results": {"notes": ["Relaxed La₅Si₃: space group I4/mcm, 16 atoms in the primitive cell, 28.82 Å³ per atom, 5.61 g/cm³", "Neighbours: La1 has 6 Si (4 at 3.25 and 2 at 3.54 Å) and 8 La at 3.62 Å. La2 has 5 Si (1 at 3.15, 2 at 3.18 and 2 at 3.31 Å) and 11 La (3 at 3.37 to 3.62 and 8 at 4.07 to 4.20 Å). Si1 has 10 La (8 at 3.31 and 2 at 3.54 Å). Si2 has 1 Si at 2.59 Å and 8 La (2 at 3.15, 4 at 3.18 and 2 at 3.25 Å).", "Formation energy: −0.590 eV per atom, from double hcp La (space group P6_3/mmc) and Si (space group Fd-3m).", "Magnetism: undecided, since the lowest states are too close to rank with confidence. One has no moments, and the results here are for another, which is ferromagnetic, with a net moment of 0.53 μB per formula unit (μ₀M = 0.027 T). The moments within atomic spheres, whose radii are about 0.4 of each atom's shortest bond and so grow with it, are La1 0.16 μB. DFT often gives a metal weak moments that the real one lacks, so these may not be real.", "No state is clearly lower than this one, of those found from eight collinear starts. On the structure relaxed from parallel spins, rougher runs with fewer k-points give the states these energies in meV per magnetic atom: parallel, 0; no moments, +1.0. With the full k-points, and relaxed only where that promised a gain, the best other state lies 2.9 meV per magnetic atom higher. One rougher run, whose opposed spins are slight within the atomic spheres, ended 1.0 meV per magnetic atom below parallel spins, and isn't counted among the other states. The atoms that count as magnetic here are 1/5 of the La.", "Band gap (RPBE): none, so it is a metal. The density of states at the Fermi level, averaged over about 0.1 eV, is 1.10 per eV per atom. Its spin polarisation is 17%, in favour of the majority spin."]}, "run_times": {"this_calculation": ["RPBE single point, 13 runs (16 atoms): from 7 s (75 k-points, light settings) to 94 s (75 k-points, spin-polarised, light settings) on 4 vCPUs, summing to 6.9 min.", "RPBE single point, 9 runs (spin-polarised): from 10 s (32 atoms, 36 k-points, light settings) to 2.4 min (32 atoms, 64 k-points, light settings) on 16 vCPUs, summing to 5.4 min.", "RPBE relaxation (16 atoms, 5×5×5 k-mesh, 6 steps): 11 s on 16 vCPUs (AMD EPYC).", "RPBE single point with band energies (16 atoms, 200 k-points, bands at 61 k-points, spin-polarised): 72 s on 16 vCPUs (Intel Xeon).", "Together these used 2.3 vCPU-hours."]}}